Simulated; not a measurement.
{"material": "amorphous Hf₀.₈Al₀.₂O₁.₉ on GaN", "family": "amorphous insulators on GaN and silicon carbide", "design": {"channel": "GaN", "host": "Hf", "guest": "Al", "share": 0.2, "nitrogen": 0}, "what": "one cell of amorphous Hf₀.₈Al₀.₂O₁.₉", "formula": "Al8Hf32O76", "method": "Quenched from the melt with the learned potential PET-MAD, which also gave the vibrations, and relaxed with its cell in r²SCAN (our DFT code). The gap with vibrations is from one snapshot, so its difference from the gap at rest is noisy. A gap is at Γ. It passes over one filled level for every 20 anions, and up to as many empty ones that are spread over fewer than ten atoms. The optical permittivity is from r²SCAN in VASP.", "check_against_measurements": {"summary": "Barriers for holes were compared with 18 photoemission values from three groups, mostly of simple oxides on GaN. A change of insulator within one group's values was 0.63 eV off, against 1.03 eV for predicting no change, but among the metal oxides alone it was hardly better than predicting no change. Barriers for electrons failed the same check (1.6 eV off, no better than no change), and oxynitrides, the interface's own dipole and the other properties are unchecked.", "properties": {"barrier for holes": {"bar": "missed, with an error in a change of 0.63 eV, where 0.5 was allowed and predicting no change gives 1.03", "least_change_taken_as_resolved": "0.65 eV"}}, "failed": {"barrier for electrons": "an error in a change of 1.63 eV, against a bar of 0.50 and 1.60 for predicting no change"}}, "known_limit": "Against 12 measured cases on GaN and SiC, ten of this method's conduction edges were within about 0.8 eV, as often high as low. MgO's was about 3 eV too low, and that of an oxide of Al and Ti 1.5 eV too high. So a change in the barrier for electrons between insulators was no better than predicting none.", "caveats": ["By our own rule, a cell is partly crystallised if its cations' strongest Bragg peak is over half a perfect crystal's. Glassy ones have 0.15 to 0.4 of it, and some lie between.", "The hybrid's gaps of these glasses can miss those of real films by about 2 eV either way. Silica's is 9.9 eV against a measured 8.9 (Afanas'ev and Stesmans, 2000), and MgO's barriers on GaN are 2.3 eV for holes and 0.1 for electrons, against a measured 1.2 and 2.8 (Supardan and colleagues, 2019)."], "quench_ps": 13.8, "partly_crystallised": false, "density_g_cm3": 7.901, "optical_permittivity_zz": 3.851, "gap_ev": {"r2scan": 4.499, "hse06": 5.578, "dielectric_dependent_pbe0": 6.429, "dielectric_dependent_pbe0_with_vibrations": 6.259}, "cations": {"Al": {"anions_around": 4.5, "median_bond_angstrom": 1.789}, "Hf": {"anions_around": 6.281, "median_bond_angstrom": 2.099}}, "largest_force_left_ev_angstrom": 0.024, "structure_from_learned_potential": {"lattice_angstrom": [[11.47, 0.0, 0.0], [0.0, 11.47, 0.0], [0.0, 0.0, 11.47]], "sites_fractional": [["O", 0.2892, 0.624, 0.2348], ["O", 0.5153, 0.3453, 0.5425], ["O", 0.3064, 0.5273, 0.4312], ["O", 0.6963, 0.218, 0.5974], ["Hf", 0.4839, 0.9144, 0.4589], ["O", 0.2959, 0.237, 0.6405], ["O", 0.2315, 0.4608, 0.6869], ["Hf", 0.0032, 0.4035, 0.1648], ["Hf", 0.2566, 0.707, 0.3943], ["Hf", 0.1394, 0.6131, 0.6996], ["O", 0.7586, 0.145, 0.363], ["Al", 0.1085, 0.8515, 0.0215], ["Hf", 0.1255, 0.2603, 0.3577], ["O", 0.1311, 0.851, 0.424], ["Hf", 0.0156, 0.9742, 0.5094], ["O", 0.1247, 0.6473, 0.5233], ["Hf", 0.6658, 0.753, 0.3009], ["Hf", 0.8447, 0.0196, 0.9943], ["Hf", 0.6102, 0.3414, 0.7023], ["Hf", 0.7146, 0.7005, 0.8864], ["O", 0.9945, 0.6977, 0.2938], ["O", 0.3523, 0.3878, 0.1053], ["O", 0.0365, 0.1404, 0.982], ["O", 0.2487, 0.7439, 0.7351], ["Hf", 0.9663, 0.7073, 0.4623], ["Hf", 0.2812, 0.071, 0.5852], ["O", 0.3185, 0.2859, 0.3564], ["O", 0.859, 0.3127, 0.1051], ["O", 0.5306, 0.7148, 0.2061], ["O", 0.8595, 0.0311, 0.5702], ["O", 0.7827, 0.5356, 0.8727], ["Al", 0.0579, 0.2891, 0.9372], ["O", 0.7228, 0.3485, 0.3146], ["O", 0.5093, 0.1332, 0.4092], ["O", 0.9524, 0.3947, 0.9062], ["O", 0.2811, 0.1179, 0.0015], ["Hf", 0.7756, 0.3557, 0.9401], ["Hf", 0.9085, 0.731, 0.1474], ["O", 0.4119, 0.7505, 0.464], ["O", 0.2837, 0.0439, 0.7727], ["O", 0.4954, 0.2052, 0.1704], ["O", 0.7478, 0.7334, 0.7218], ["O", 0.9718, 0.9925, 0.3394], ["O", 0.6888, 0.0028, 0.7056], ["O", 0.3768, 0.3642, 0.8868], ["Hf", 0.5632, 0.6337, 0.5579], ["O", 0.6045, 0.3567, 0.8789], ["O", 0.955, 0.8994, 0.0535], ["O", 0.9888, 0.1931, 0.6943], ["O", 0.3655, 0.606, 0.0167], ["O", 0.145, 0.1044, 0.4522], ["O", 0.6505, 0.4129, 0.0829], ["Hf", 0.9776, 0.5866, 0.9337], ["Hf", 0.079, 0.0652, 0.8028], ["O", 0.7884, 0.1806, 0.9003], ["O", 0.4964, 0.439, 0.2821], ["Hf", 0.1089, 0.327, 0.6661], ["O", 0.7079, 0.9252, 0.9527], ["O", 0.4483, 0.9955, 0.6116], ["O", 0.7873, 0.343, 0.743], ["O", 0.1438, 0.5518, 0.8765], ["Al", 0.5402, 0.0305, 0.7299], ["Hf", 0.8181, 0.145, 0.7179], ["O", 0.1279, 0.0001, 0.6442], ["Al", 0.5593, 0.8928, 0.9628], ["O", 0.1438, 0.4176, 0.2696], ["O", 0.4689, 0.9328, 0.0773], ["O", 0.8162, 0.0912, 0.1591], ["O", 0.3239, 0.9841, 0.4372], ["O", 0.1397, 0.1544, 0.2201], ["O", 0.2753, 0.8167, 0.9957], ["O", 0.1607, 0.247, 0.8287], ["O", 0.5073, 0.1828, 0.7436], ["O", 0.9576, 0.2897, 0.3024], ["Hf", 0.6528, 0.4885, 0.2441], ["Hf", 0.3447, 0.4115, 0.554], ["Hf", 0.8419, 0.5278, 0.6881], ["Hf", 0.8024, 0.9837, 0.3092], ["O", 0.1507, 0.9534, 0.1303], ["O", 0.9348, 0.545, 0.1063], ["Al", 0.1517, 0.0981, 0.0812], ["Hf", 0.3538, 0.1945, 0.8423], ["O", 0.4824, 0.1622, 0.9639], ["Al", 0.4133, 0.1776, 0.2989], ["O", 0.913, 0.0157, 0.8172], ["Hf", 0.2986, 0.8706, 0.8366], ["O", 0.6267, 0.6044, 0.4013], ["O", 0.3434, 0.0622, 0.2291], ["O", 0.9966, 0.4508, 0.6612], ["Al", 0.822, 0.2331, 0.2406], ["Hf", 0.38, 0.7456, 0.1267], ["O", 0.5631, 0.7396, 0.9516], ["Hf", 0.3241, 0.4542, 0.2687], ["O", 0.9524, 0.8286, 0.5932], ["O", 0.1269, 0.9172, 0.8803], ["O", 0.8577, 0.5962, 0.5303], ["O", 0.0645, 0.7061, 0.0406], ["O", 0.6043, 0.8112, 0.5597], ["O", 0.8044, 0.8265, 0.4293], ["O", 0.6156, 0.9235, 0.3449], ["Hf", 0.2738, 0.4776, 0.9696], ["O", 0.4776, 0.9334, 0.8354], ["O", 0.1287, 0.3722, 0.0434], ["O", 0.8535, 0.7166, 0.9761], ["Hf", 0.7722, 0.8696, 0.6085], ["Hf", 0.5026, 0.3241, 0.0345], ["Al", 0.4163, 0.0787, 0.0887], ["O", 0.6606, 0.5121, 0.6506], ["O", 0.7806, 0.8488, 0.1974], ["O", 0.4322, 0.5471, 0.6207], ["Hf", 0.6329, 0.2453, 0.4394], ["O", 0.1548, 0.3462, 0.5054], ["O", 0.9711, 0.6412, 0.7633], ["O", 0.294, 0.8307, 0.2646], ["O", 0.7602, 0.6294, 0.2136], ["Hf", 0.1973, 0.9781, 0.3006]]}, "structure_after_r2scan": {"lattice_angstrom": [[11.408, -0.315, 0.511], [-0.315, 11.313, 0.12], [0.511, 0.12, 11.667]], "sites_fractional": [["O", 0.2524, 0.6544, 0.2618], ["O", 0.5414, 0.3489, 0.5468], ["O", 0.3118, 0.5349, 0.4236], ["O", 0.7043, 0.2148, 0.6107], ["Hf", 0.5101, 0.8827, 0.4928], ["O", 0.3001, 0.2628, 0.587], ["O", 0.2452, 0.4625, 0.6555], ["Hf", 0.9904, 0.3806, 0.1434], ["Hf", 0.2738, 0.7355, 0.4105], ["Hf", 0.1497, 0.6048, 0.6955], ["O", 0.7447, 0.1188, 0.38], ["Al", 0.1018, 0.8494, 0.0117], ["Hf", 0.1115, 0.2602, 0.3396], ["O", 0.1189, 0.86, 0.4184], ["Hf", 0.0324, 0.0031, 0.5121], ["O", 0.13, 0.6628, 0.5283], ["Hf", 0.6182, 0.7406, 0.2812], ["Hf", 0.837, 0.0111, 0.0025], ["Hf", 0.6224, 0.3395, 0.7083], ["Hf", 0.713, 0.6973, 0.9027], ["O", 0.9617, 0.7108, 0.3065], ["O", 0.34, 0.372, 0.1045], ["O", 0.0288, 0.1301, 0.971], ["O", 0.2667, 0.7397, 0.7232], ["Hf", 0.9755, 0.7307, 0.4708], ["Hf", 0.3163, 0.0861, 0.5515], ["O", 0.2933, 0.3094, 0.3324], ["O", 0.8279, 0.3024, 0.1151], ["O", 0.5067, 0.7295, 0.1699], ["O", 0.8866, 0.0592, 0.5963], ["O", 0.7932, 0.5312, 0.8793], ["Al", 0.0508, 0.2795, 0.9032], ["O", 0.687, 0.3148, 0.3259], ["O", 0.4487, 0.1553, 0.4144], ["O", 0.9518, 0.394, 0.9307], ["O", 0.2738, 0.1028, 0.9895], ["Hf", 0.7699, 0.3503, 0.9522], ["Hf", 0.893, 0.7167, 0.155], ["O", 0.4569, 0.7403, 0.4098], ["O", 0.3063, 0.0433, 0.7412], ["O", 0.4994, 0.2109, 0.1667], ["O", 0.7662, 0.7434, 0.7461], ["O", 0.9844, 0.0207, 0.3484], ["O", 0.6969, 0.0097, 0.7292], ["O", 0.3815, 0.3674, 0.8829], ["Hf", 0.64, 0.6267, 0.5609], ["O", 0.6105, 0.3527, 0.8817], ["O", 0.9487, 0.8966, 0.0499], ["O", 0.9915, 0.2232, 0.7632], ["O", 0.3199, 0.5858, 0.0738], ["O", 0.1955, 0.0921, 0.4211], ["O", 0.6458, 0.4145, 0.0796], ["Hf", 0.9785, 0.5862, 0.9399], ["Hf", 0.0764, 0.0572, 0.7986], ["O", 0.7829, 0.1716, 0.9158], ["O", 0.4834, 0.4699, 0.2605], ["Hf", 0.1263, 0.3094, 0.6455], ["O", 0.7029, 0.8997, 0.964], ["O", 0.5172, 0.044, 0.5769], ["O", 0.7997, 0.3406, 0.7509], ["O", 0.1525, 0.5454, 0.8742], ["Al", 0.5504, 0.0435, 0.723], ["Hf", 0.8225, 0.1556, 0.7343], ["O", 0.1331, 0.0768, 0.6318], ["Al", 0.5493, 0.8825, 0.9494], ["O", 0.1262, 0.4197, 0.2484], ["O", 0.4543, 0.9325, 0.0623], ["O", 0.8125, 0.076, 0.1698], ["O", 0.3331, 0.9094, 0.5113], ["O", 0.1221, 0.1563, 0.2034], ["O", 0.2709, 0.8095, 0.9801], ["O", 0.1833, 0.2413, 0.8138], ["O", 0.5062, 0.1895, 0.7454], ["O", 0.939, 0.2822, 0.2897], ["Hf", 0.6491, 0.4667, 0.2457], ["Hf", 0.3821, 0.4393, 0.5382], ["Hf", 0.864, 0.5217, 0.7036], ["Hf", 0.8116, 0.9681, 0.3233], ["O", 0.1426, 0.9488, 0.1187], ["O", 0.9291, 0.5335, 0.118], ["Al", 0.1366, 0.0994, 0.0688], ["Hf", 0.3525, 0.1908, 0.8459], ["O", 0.477, 0.1658, 0.9634], ["Al", 0.3917, 0.2004, 0.2855], ["O", 0.9076, 0.0051, 0.8183], ["Hf", 0.303, 0.8701, 0.8202], ["O", 0.6477, 0.5965, 0.394], ["O", 0.327, 0.0783, 0.2187], ["O", 0.022, 0.4514, 0.6639], ["Al", 0.7994, 0.2172, 0.251], ["Hf", 0.3491, 0.76, 0.1277], ["O", 0.545, 0.7288, 0.9298], ["Hf", 0.3052, 0.4837, 0.2484], ["O", 0.9771, 0.8542, 0.611], ["O", 0.1291, 0.9101, 0.8674], ["O", 0.8508, 0.6162, 0.5542], ["O", 0.0593, 0.7023, 0.0446], ["O", 0.6233, 0.8037, 0.5891], ["O", 0.8314, 0.8562, 0.4661], ["O", 0.6235, 0.9098, 0.3592], ["Hf", 0.2647, 0.4619, 0.9722], ["O", 0.4808, 0.9342, 0.823], ["O", 0.1276, 0.3422, 0.0219], ["O", 0.8535, 0.7084, 0.9848], ["Hf", 0.7988, 0.8864, 0.6416], ["Hf", 0.4964, 0.3281, 0.0331], ["Al", 0.4096, 0.0779, 0.0829], ["O", 0.6813, 0.5092, 0.6786], ["O", 0.7746, 0.835, 0.2182], ["O", 0.4775, 0.5686, 0.6005], ["Hf", 0.6127, 0.2054, 0.4668], ["O", 0.0586, 0.2649, 0.5052], ["O", 0.9857, 0.6408, 0.7701], ["O", 0.3007, 0.8581, 0.2707], ["O", 0.7258, 0.6238, 0.1863], ["Hf", 0.1774, 0.9801, 0.282]]}, "run_times": ["r²SCAN and HSE06 on the channel's crystal in our DFT code (4 atoms): 11 s on 16 vCPUs (Intel Xeon).", "melt, quench and vibrations of the glass with PET-MAD, 6 runs (116 atoms): 1,861 to 2,797 s each on 4 vCPUs (AMD EPYC).", "r²SCAN relaxation of the glass in our DFT code, 6 runs (116 atoms): 190 to 754 s each on 16 vCPUs (AMD EPYC, Intel Xeon).", "levels of the glass in our DFT code, once with HSE06 and twice with dielectric-dependent PBE0, 6 runs (116 atoms): 586 to 992 s each on 16 vCPUs (AMD EPYC, Intel Xeon).", "melt and quench of the insulator on the channel with PET-MAD, 10 runs (293 atoms): 662 to 1,706 s each on 16 vCPUs (AMD EPYC, Intel Xeon).", "r²SCAN relaxation of the stack in our DFT code, 10 runs (383 atoms): 480 to 2,943 s each on 16 vCPUs (AMD EPYC, Intel Xeon)."]}